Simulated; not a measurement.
{"formula": "SrLa2InO", "space_group": "P4/mmm", "property": "Bader charges", "method": {"name": "r²SCAN+rVV10, with Bader's analysis of the density", "program": "our DFT code", "known_error": "In our tests on over 100 crystals, our DFT code's and VASP's mean charges of an element differed by 0.01 e in the median, and by about 0.3 e at most, in perchlorates, where our DFT code's match a calculation with all the electrons."}, "notes": ["A Bader charge is not an oxidation state: in a salt it's usually smaller, and in an alloy it also counts how the atoms share the space.", "Our own script averages the atoms' charges, and gives any maximum of the density on a bond between two like atoms of a non-metal or metalloid to those atoms.", "Electrons between the atoms, as in an electride, count as an atom's unless the density has a maximum there."], "structure": {"cell": {"a": 5.072, "c": 5.122}, "sites": [["Sr", "1a", 0, 0, 0], ["La", "2e", 0, 0.5, 0.5], ["In", "1c", 0.5, 0.5, 0], ["O", "1b", 0, 0, 0.5]], "relaxed_in": "r²SCAN+rVV10", "starting_structure": "a calculated one from the Alexandria database"}, "values": {"mean_charges_e": {"Sr": 1.22, "La": 1.16, "In": -2.04, "O": -1.49}, "mean_basin_volumes_Å3": {"Sr": 19.8, "La": 26.4, "In": 45.7, "O": 13.6}}, "ground_state": {"method": "r²SCAN+rVV10", "program": "our DFT code", "energy_above_hull_meV_per_atom": 20, "magnetic_order": "none"}, "run_times": {"this_property": ["Our DFT code, r²SCAN+rVV10 single point with Bader charges (5 atoms, 686 k-points): 15 s on 4 vCPUs (AMD EPYC)."]}}